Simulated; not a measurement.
{"material": "amorphous Si₃₅Ge₃₄Te₃₁", "nominal_atomic_percent": {"Ge": 34.0, "Si": 35.0, "Te": 31.0}, "how_its_cells_were_made": "A learned potential (a NEP) cooled 6 melts of about 100 atoms (starting temperature 1200 K) at 0.7 K/ps, under 0.3 GPa, and another, PET-MAD, annealed them. VASP, in r²SCAN+rVV10 without spin, then relaxed each glass's atoms and volume at 0 K. The melts were cooled under a load, which was chosen to bring six trial glasses near their measured densities. So fast a quench leaves more disorder than a real glass has, and the composition may really crystallise or unmix.", "cell": "Number 3 of 6. One cell's values scatter about the glass's.", "atoms_in_the_cell": {"Ge": 34, "Si": 35, "Te": 31}, "structure": {"method": "A learned potential's quench, last relaxed in r²SCAN+rVV10 by our DFT code.", "cubic_cell_side_angstrom": 13.89, "positions_angstrom": {"Ge": [[3.11, 12.48, 13.71], [0.91, 7.31, 5.1], [6.13, 11.22, 5.23], [1.94, 3.04, 9.45], [4.66, 8.6, 6.72], [6.6, 3.59, 13.31], [0.58, 10.58, 2.55], [11.41, 5.52, 3.97], [13.45, 12.05, 4.16], [7.73, 9.45, 10.72], [7.87, 11.21, 3.36], [3.12, 6.68, 9.48], [11.35, 12.05, 13.24], [4.22, 6.48, 3.72], [1.31, 1.12, 2.48], [9.53, 11.18, 7.5], [8.97, 4.14, 12.36], [5.77, 8.72, 12.3], [13.04, 11.22, 6.4], [4.01, 6.21, 7.27], [13.16, 6.9, 6.88], [7.09, 10.72, 7.55], [7.16, 1.46, 2.97], [10.91, 5.29, 13.55], [13.46, 6.7, 3.08], [10.2, 0.17, 4.95], [3.38, 0.79, 1.0], [5.96, 9.62, 2.11], [0.86, 2.89, 7.18], [12.24, 3.23, 3.32], [8.43, 13.68, 11.05], [4.31, 11.96, 3.55], [13.03, 4.55, 7.65], [0.56, 1.14, 10.65]], "Si": [[10.24, 13.42, 7.28], [8.04, 13.5, 4.18], [13.1, 8.73, 1.81], [11.33, 12.59, 3.37], [10.17, 10.53, 3.78], [0.92, 0.02, 4.57], [0.39, 11.59, 10.71], [13.51, 1.07, 6.26], [11.67, 13.62, 1.25], [5.45, 4.37, 7.72], [11.62, 2.08, 5.29], [1.38, 10.64, 7.01], [3.14, 13.49, 5.1], [0.75, 3.29, 3.19], [13.44, 10.84, 12.8], [6.39, 4.55, 9.88], [2.43, 9.09, 5.62], [12.85, 13.29, 9.94], [0.92, 6.51, 10.43], [2.69, 10.14, 3.57], [13.28, 8.55, 13.35], [5.65, 2.87, 4.23], [0.05, 0.09, 0.74], [10.77, 9.1, 1.96], [10.97, 10.01, 5.99], [10.74, 12.75, 10.98], [1.26, 10.01, 9.22], [0.26, 1.79, 12.99], [2.05, 3.44, 5.16], [12.16, 3.1, 13.5], [11.22, 2.05, 1.49], [3.82, 1.89, 5.38], [0.93, 11.8, 0.51], [12.55, 13.28, 7.61], [2.63, 5.68, 5.41]], "Te": [[7.19, 8.23, 8.43], [9.95, 6.56, 1.94], [9.52, 10.33, 0.06], [10.69, 2.25, 11.58], [6.86, 7.57, 0.47], [3.29, 8.24, 1.96], [10.65, 7.58, 6.57], [13.23, 4.54, 10.31], [11.33, 7.45, 12.17], [2.64, 2.73, 13.22], [6.27, 2.28, 10.94], [4.91, 4.38, 2.33], [4.74, 5.83, 11.35], [6.02, 0.96, 0.66], [4.28, 2.07, 7.94], [6.52, 11.77, 9.96], [7.18, 4.04, 5.89], [2.99, 12.56, 7.49], [6.54, 13.73, 6.16], [8.7, 5.56, 10.11], [6.29, 7.79, 4.6], [5.45, 11.28, 13.61], [13.35, 8.21, 9.21], [2.51, 13.07, 11.1], [1.06, 5.14, 1.54], [3.57, 9.29, 9.87], [1.54, 7.37, 12.7], [10.69, 3.62, 7.12], [8.88, 3.07, 1.77], [10.49, 10.41, 9.88], [8.83, 1.06, 8.75]]}}, "density": {"method": "The volume that VASP's r²SCAN+rVV10 gave after the learned potential's quench.", "known_error": "It was about 4% under the measured density in 32 chalcogenide glasses and films.", "g_per_cm3": 4.59}, "thermal_conductivity": {"method": "Calculated by the harmonic theory of Allen and Feldman, in r²SCAN+rVV10 without spin, by our plane-wave PAW DFT code. That relaxed the cell's atoms again at its volume, to 0.003 eV/Å, and found its force constants by perturbation theory, at 300 eV and Γ. They were interpolated to 4×4×4 wavevectors, with the long-ranged forces of the Born charges. A mode's diffusivity sums its couplings to the others by the heat flux, and we gave that sum's delta function a Gaussian's standard deviation of 0.52 meV, which is four spacings of the lower half of the modes. The modes have Bose–Einstein statistics, and the structure is frozen at every temperature. Anharmonicity, the long free paths of sound waves, any electrons' heat and a film's interfaces are left out.", "known_error": "It usually reads low, and it failed its check on changes. For about 35 chalcogenide glasses and films at room temperature, it gave a median of about 0.75 of the measured value, and 0.6 to 1.15 for eight in ten. Most bulk selenides read about 0.7, as did Ge₂Sb₂Te₅, the best-measured film, while one laboratory's films and two Te-rich glasses mostly read high. It followed the changes among bulk Ge–Ga–Se glasses, but among like tellurides it did worse than assuming none. Other temperatures are unchecked, and many such glasses soften or crystallise below 600 K.", "at_300_k_w_per_m_k": 0.207, "along_x_y_and_z_at_300_k_w_per_m_k": [0.183, 0.203, 0.234], "by_temperature_w_per_m_k": {"100 K": 0.174, "150 K": 0.192, "200 K": 0.2, "250 K": 0.204, "300 K": 0.207, "400 K": 0.209, "500 K": 0.211, "600 K": 0.212}}, "dielectric_response": {"method": "Perturbation theory in r²SCAN+rVV10 by our DFT code, on one shifted k-point, with the ions' part from the harmonic modes at Γ. One soft mode can dominate that part in a cell.", "known_error": "These weren't checked against measurements, and defect levels in a quenched cell's gap can inflate them. In 99 chalcogenide cells the electronic constant was a median 6% above that of a method in VASP, and the static one 9%. In this cell, the program warned that the k-points may be too few for this response.", "electronic_dielectric_constant": 17.9, "static_dielectric_constant": 23.7, "mean_born_charges_e": {"Ge": 0.99, "Si": 0.53, "Te": -1.68}}, "run_times": ["r²SCAN+rVV10 relaxation, perturbation theory with a field and Allen–Feldman sums in our DFT code (100 atoms): 740 s on 16 vCPUs (AMD EPYC)."]}